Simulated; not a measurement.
{"formula": "SrCuAtO6", "space_group": "P312", "property": "band gap", "method": {"name": "HSE06, without phonons or spin–orbit coupling, but for the values that name the coupling", "program": "dft", "known_error": "In our tests on nine magnetic oxides of copper, HSE06's gap was always wider than the measured one, by 1.4 eV on average."}, "notes": ["Whether the gap is direct is judged in the zone of the magnetic cell, which is twice as large as the crystal's primitive cell and folds its bands.", "Excitations within a partly filled d shell can absorb light far below this gap.", "That is with the moments along c, and is only an estimate, since a magnet's band edges may be other states in the two methods.", "The remaining notes are on the crystal's structure and ground state.", "Nearly all the compounds of At from which the hull is built are copies of like elements' compounds, so a missing competing phase is likelier than usual.", "Spin–orbit coupling, left out unless a result names it, is strong in At. In our r²SCAN tests it raised four astatides' formation energies by 0.2 eV per At atom, lowered KAtF₄'s by as much, and narrowed the astatides' gaps by up to 0.9 eV.", "r²SCAN can choose the wrong magnetic order, or give one to a crystal that really has none."], "values": {"band_gap_eV": 2.76, "gap_type": "indirect", "least_direct_gap_eV": 2.81, "band_gap_with_spin_orbit_eV": 2.75}, "structure": {"cell": {"a": 5.238, "c": 5.441}, "sites": [["Sr", "1a", 0, 0, 0], ["Cu", "1d", "1/3", "2/3", 0.5], ["At", "1f", "2/3", "1/3", 0.5], ["O", "6l", 0.0017, 0.3767, 0.7061]], "relaxed_in": "r²SCAN", "starting_structure": "a guess, made by putting other elements into another crystal's structure, with its cell estimated from like compounds, by learned potentials and a fit to DFT's volumes"}, "ground_state": {"method": "r²SCAN", "program": "dft", "energy_above_hull_meV_per_atom": 108, "band_gap_eV": 1.39, "band_gap_with_spin_orbit_eV": 1.39, "magnetic_order": "antiferromagnetic"}, "notes_on_the_results": {"notes": ["The gap with spin–orbit coupling is HSE06's, less the 0.01 eV that the coupling takes from the gap in r²SCAN on this structure."]}, "run_times": {"this_property": ["HSE06 single point with band energies (18 atoms, 32 k-points, bands at 3 k-points, spin-polarised): 4.3 min on 16 vCPUs (Intel Xeon)."]}}